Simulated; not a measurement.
{"material": "amorphous SiO₂/largely crystalline HfO₂ with an oxide layer of 75% P and 25% Pr", "family": "dipole layers between amorphous silica and largely crystalline hafnia", "design": {"dopant": "P", "codopant": "Pr", "share": 25}, "added_cations_1e14_per_cm2": {"P": 5.44, "Pr": 1.81}, "method": "Learned potentials made this structure. NEP89 quenched the two films, and PET-MAD relaxed them, and then, with every mass set to 25 u, melted the middle of the stack at 5000 K, held it at 3200 K for 4.5 ps, cooled it to 1400 K in 9 ps and then to 100 K, and relaxed it. r²SCAN in our DFT code at 500 eV (PAW, Γ point, dipole correction) then relaxed it for up to 12 steps, towards 0.12 eV/Å. Atoms tagged 0 stayed where the potentials put them, and those tagged 2 moved as one body. The undoped stacks' and crystalline oxides' values were calculated beforehand in our DFT code, with the same PAW files. A threshold shift is the vacuum step of a blank, which is the same stack with a layer of HfO₂, less this stack's. The learned potential is poor for open 4f shells, so it melted La in place of Pr, and only the DFT relaxation tells the two apart. There Pr is trivalent, with its 4f electrons held in the core, so their levels are left out of the gap. In trials with P alone, no chain of bonds joined the silica to the hafnia in 3 of 16 cells. The shift of such a cell is that of two separate faces with the oxide between them, and not of a bonded gate stack.", "check_against_measurements": "This method missed its check: for six elements, differences between mean shifts were 0.32 V off, where 0.25 was allowed and predicting no change gives 0.44. That supports a large change's direction, and not its size. The other quantities are unchecked. No measured shift was compared for P. No measured shift was compared for Pr.", "limits": "There is no silicon channel, gate metal or fixed charge, and the layer was put at the interface by hand. The potentials have no explicit long-range electrostatics. PET-MAD's energies favour large dipoles more than r²SCAN's do, so it probably exaggerates differences between layers. The slab's free faces can set its gap. The melt's height is fixed by an assumed volume for each oxide, which the added thickness mostly repeats.", "note": "This is one small glass. Its step scatters from glass to glass by 0.6 to 1.2 V, depending on the layer, so only the mean of many is a prediction. A state's shares are as our DFT code divides it among the atoms, and another division would give other shares.", "caution": "Some of these results are doubtful; see the notes after them.", "zero_of_the_shifts": "The blank only adds HfO₂ to HfO₂, which should shift nothing, yet its vacuum step lies 0.26 ± 0.05 V from that of the stack with no layer, for an unknown cause. So the zero of these shifts is unsure by about that much, and those from the blank were mostly more negative than the measured ones.", "threshold_shift_of_all_cells_V": {"mean": -0.481, "standard_error": 0.098, "cells": 127, "mean_from_the_stack_with_no_layer": -0.208}, "r2SCAN": {"vacuum_step_hafnia_less_silica_eV": 0.136, "slab_gap_eV": 3.957, "highest_filled_state_shares": {"O": 0.95, "Si": 0.0, "Hf": 0.05, "P": 0.0, "Pr": 0.0}, "lowest_empty_state_shares": {"O": 0.7, "Si": 0.29, "Hf": 0.0, "P": 0.0, "Pr": 0.01}, "threshold_shift_V": -1.99, "largest_force_left_eV_per_angstrom": 0.119, "dopants": {"P": {"effective_coordination_number": 3.88, "oxygen_bond_angstrom": 1.535, "share_of_its_oxygens_on_Si": 0.26, "share_of_its_oxygens_on_Hf": 0.35}, "Pr": {"effective_coordination_number": 5.59, "oxygen_bond_angstrom": 2.41, "share_of_its_oxygens_on_Si": 0.15, "share_of_its_oxygens_on_Hf": 0.23}}, "Si_O_Si_bridges": 45, "oxygens_on_one_Si": 6, "O_O_bonds": 0}, "structure_from_the_learned_potentials": {"cell_angstrom": [10.5, 10.5, 30.0], "elements": "O O O O O O O O O O Si O O Si O Si O Si Si Si O O Si O Si Si O O O O O O O O O Si Si Si Si O O O O Si Si Si Si O O O O O O Si O Si Si Si O Si Si O O O Si O O O O O O O Hf O O Hf O O O Hf Hf O Hf O Hf Hf Hf Hf O Hf O O Hf O O O Hf Hf Hf O O O O O O O O O O O O Hf Hf O Hf Hf O O O Hf O O Hf O O O O O Hf O O O O O O Hf O O Hf O O O O Hf P O O O Pr P O O O P O O O O O O O O O O Pr P P P O O", "tags": "00000010100110011001011100111000000101111111001101010010101110101011111111121122221111221121212211222221111222121122121111112121212212212211222211111111111111111111111111", "positions_angstrom": [[5.554, 1.892, 6.182], [6.562, 4.452, 5.673], [10.26, 9.547, 7.619], [0.335, 1.472, 8.738], [4.855, 10.169, 7.546], [3.696, 0.195, 5.205], [9.103, 3.184, 16.859], [0.95, 10.071, 5.292], [0.19, 8.848, 12.749], [6.982, 8.707, 7.647], [5.445, 3.518, 6.476], [0.445, 4.932, 16.368], [4.51, 1.145, 11.435], [2.313, 3.588, 6.109], [0.058, 5.784, 7.884], [3.496, 6.808, 9.241], [0.78, 4.363, 12.863], [0.138, 5.9, 6.27], [1.889, 1.726, 8.341], [3.327, 8.97, 13.761], [4.656, 7.613, 8.451], [2.869, 5.524, 8.387], [0.565, 7.837, 13.935], [8.162, 3.943, 9.553], [2.177, 0.62, 5.666], [10.296, 10.442, 8.947], [8.772, 4.632, 12.125], [1.485, 0.646, 12.306], [7.805, 2.174, 11.325], [8.821, 9.131, 5.588], [3.919, 3.954, 6.018], [5.776, 3.847, 8.066], [0.394, 7.495, 5.92], [2.238, 0.575, 7.274], [6.264, 9.827, 5.406], [5.21, 10.183, 11.42], [7.304, 8.705, 6.034], [3.714, 2.385, 10.762], [1.334, 5.91, 8.927], [10.19, 6.513, 13.613], [8.721, 0.181, 9.601], [6.272, 5.636, 10.002], [3.962, 6.268, 10.728], [1.046, 3.864, 11.334], [7.601, 5.665, 6.116], [6.919, 4.729, 8.87], [8.119, 0.591, 11.081], [4.268, 9.265, 12.45], [7.612, 5.646, 7.738], [0.992, 5.09, 10.28], [9.173, 5.46, 5.669], [9.334, 0.335, 12.134], [2.057, 3.175, 7.657], [10.387, 9.056, 6.076], [0.535, 9.824, 10.267], [5.102, 0.3, 6.062], [5.143, 5.19, 11.067], [5.566, 8.991, 8.412], [10.273, 2.94, 10.917], [0.274, 10.151, 11.838], [8.731, 3.458, 10.969], [7.103, 7.134, 5.579], [2.212, 7.748, 13.765], [1.957, 2.213, 5.243], [9.842, 4.984, 13.303], [1.336, 4.87, 5.759], [5.368, 9.482, 9.955], [4.746, 3.645, 10.73], [2.416, 3.078, 11.426], [1.938, 7.411, 9.386], [3.064, 1.692, 9.445], [6.817, 10.349, 11.734], [4.741, 3.188, 18.312], [1.447, 7.014, 21.129], [10.315, 7.275, 19.137], [1.402, 7.181, 23.262], [6.696, 3.462, 14.039], [0.429, 9.402, 17.598], [8.402, 5.816, 24.738], [10.152, 4.516, 24.367], [4.905, 1.932, 23.265], [4.905, 5.813, 24.734], [10.154, 5.885, 20.637], [2.516, 3.401, 17.642], [1.657, 2.886, 19.3], [8.303, 8.077, 19.293], [6.65, 9.765, 24.364], [6.655, 4.52, 24.365], [8.404, 1.765, 21.065], [6.749, 0.53, 20.617], [6.651, 8.292, 22.972], [3.079, 6.801, 19.005], [1.402, 1.93, 23.266], [3.575, 9.213, 19.663], [1.401, 8.621, 24.787], [8.4, 0.563, 24.742], [4.999, 7.775, 19.393], [10.173, 0.643, 20.627], [10.15, 9.767, 24.365], [3.153, 3.042, 22.981], [10.153, 3.042, 22.979], [8.399, 8.622, 24.784], [4.906, 3.372, 24.792], [0.089, 8.238, 15.434], [5.869, 0.676, 14.634], [4.732, 6.87, 21.099], [4.612, 4.819, 17.054], [4.899, 0.563, 24.737], [10.152, 8.292, 22.975], [3.152, 8.294, 22.975], [3.913, 4.042, 19.92], [8.402, 7.18, 23.26], [3.048, 5.664, 20.677], [6.769, 6.807, 18.749], [4.901, 7.181, 23.26], [3.154, 4.516, 24.367], [1.485, 1.733, 21.133], [1.403, 5.812, 24.735], [10.286, 2.005, 19.097], [6.382, 5.745, 17.005], [8.977, 4.488, 19.8], [2.76, 2.163, 13.972], [1.642, 8.33, 18.958], [1.274, 4.563, 20.314], [8.403, 3.373, 24.792], [8.73, 9.952, 19.952], [10.15, 5.764, 22.78], [1.186, 9.816, 20.253], [8.402, 1.93, 23.267], [4.912, 1.132, 21.199], [1.402, 3.37, 24.795], [3.145, 0.514, 22.781], [6.716, 4.047, 18.052], [3.152, 5.765, 22.781], [10.148, 0.514, 22.782], [3.11, 0.37, 20.66], [4.902, 8.621, 24.788], [6.65, 0.515, 22.781], [8.267, 2.974, 18.869], [6.382, 9.181, 19.825], [1.399, 0.562, 24.739], [6.654, 5.765, 22.777], [6.655, 3.043, 22.978], [3.151, 9.768, 24.365], [5.829, 4.696, 13.958], [8.568, 7.141, 21.072], [9.308, 4.201, 14.644], [8.703, 8.358, 17.236], [8.297, 1.637, 14.789], [9.847, 9.123, 16.554], [5.13, 7.686, 17.145], [3.249, 1.585, 19.137], [4.352, 8.571, 14.97], [5.643, 0.949, 16.096], [2.864, 8.756, 17.048], [0.424, 1.375, 14.46], [6.322, 5.789, 14.929], [2.454, 10.237, 14.333], [5.003, 10.124, 16.82], [4.339, 4.47, 14.124], [7.008, 1.229, 16.725], [9.287, 10.319, 15.837], [5.883, 5.358, 12.496], [4.647, 2.04, 16.5], [2.668, 4.008, 15.543], [9.504, 4.55, 16.227], [4.258, 8.77, 16.509], [1.75, 1.078, 13.834], [8.484, 5.591, 16.615], [6.474, 1.944, 19.252]]}, "structure_after_r2SCAN": {"cell_angstrom": [10.5, 10.5, 30.0], "elements": "O O O O O O O O O O Si O O Si O Si O Si Si Si O O Si O Si Si O O O O O O O O O Si Si Si Si O O O O Si Si Si Si O O O O O O Si O Si Si Si O Si Si O O O Si O O O O O O O Hf O O Hf O O O Hf Hf O Hf O Hf Hf Hf Hf O Hf O O Hf O O O Hf Hf Hf O O O O O O O O O O O O Hf Hf O Hf Hf O O O Hf O O Hf O O O O O Hf O O O O O O Hf O O Hf O O O O Hf P O O O Pr P O O O P O O O O O O O O O O Pr P P P O O", "tags": "00000010100110011001011100111000000101111111001101010010101110101011111111121122221111221121212211222221111222121122121111112121212212212211222211111111111111111111111111", "positions_angstrom": [[5.554, 1.892, 6.182], [6.562, 4.452, 5.673], [10.26, 9.547, 7.619], [0.335, 1.472, 8.738], [4.855, 10.169, 7.546], [3.696, 0.195, 5.205], [9.379, 2.945, 16.692], [0.95, 10.071, 5.292], [0.235, 8.778, 12.697], [6.982, 8.707, 7.647], [5.445, 3.518, 6.476], [0.701, 4.689, 16.119], [4.586, 1.13, 11.384], [2.313, 3.588, 6.109], [0.058, 5.784, 7.884], [3.508, 6.791, 9.248], [0.862, 4.317, 12.799], [0.138, 5.9, 6.27], [1.889, 1.726, 8.341], [3.411, 8.846, 13.668], [4.656, 7.613, 8.451], [2.885, 5.532, 8.355], [0.672, 7.73, 13.833], [8.146, 3.91, 9.535], [2.177, 0.62, 5.666], [10.296, 10.442, 8.947], [8.844, 4.628, 12.043], [1.586, 0.544, 12.242], [7.859, 2.14, 11.308], [8.821, 9.131, 5.588], [3.919, 3.954, 6.018], [5.776, 3.847, 8.066], [0.394, 7.495, 5.92], [2.238, 0.575, 7.274], [6.264, 9.827, 5.406], [5.279, 10.167, 11.403], [7.304, 8.705, 6.034], [3.766, 2.354, 10.724], [1.352, 5.896, 8.913], [10.236, 6.446, 13.528], [8.739, 0.167, 9.585], [6.26, 5.674, 9.948], [3.973, 6.232, 10.729], [1.091, 3.805, 11.281], [7.601, 5.665, 6.116], [6.919, 4.729, 8.87], [8.168, 0.565, 11.077], [4.324, 9.224, 12.365], [7.612, 5.646, 7.738], [1.023, 5.024, 10.223], [9.173, 5.46, 5.669], [9.404, 0.302, 12.112], [2.057, 3.175, 7.657], [10.387, 9.056, 6.076], [0.557, 9.788, 10.225], [5.102, 0.3, 6.062], [5.177, 5.166, 11.036], [5.566, 8.991, 8.412], [10.305, 2.89, 10.877], [0.336, 10.087, 11.805], [8.766, 3.426, 10.934], [7.103, 7.134, 5.579], [2.306, 7.628, 13.58], [1.957, 2.213, 5.243], [9.918, 4.916, 13.229], [1.336, 4.87, 5.759], [5.43, 9.487, 9.934], [4.777, 3.629, 10.663], [2.458, 3.022, 11.384], [1.947, 7.383, 9.406], [3.094, 1.667, 9.409], [6.884, 10.308, 11.71], [5.04, 2.877, 18.183], [1.766, 6.73, 20.948], [10.608, 6.978, 18.962], [1.732, 6.857, 23.088], [6.838, 3.275, 13.855], [0.683, 9.207, 17.53], [8.732, 5.492, 24.564], [10.483, 4.192, 24.192], [5.235, 1.608, 23.091], [5.235, 5.489, 24.56], [10.482, 5.595, 20.462], [2.792, 3.132, 17.537], [1.924, 2.583, 19.156], [8.57, 7.784, 19.161], [6.981, 9.441, 24.19], [6.985, 4.196, 24.191], [8.719, 1.476, 20.885], [7.057, 0.229, 20.463], [6.981, 7.968, 22.798], [3.37, 6.517, 18.831], [1.732, 1.606, 23.092], [3.869, 8.943, 19.491], [1.731, 8.297, 24.613], [8.73, 0.239, 24.567], [5.272, 7.508, 19.223], [10.474, 0.336, 20.458], [10.48, 9.443, 24.191], [3.483, 2.718, 22.806], [10.483, 2.718, 22.804], [8.729, 8.298, 24.61], [5.236, 3.048, 24.617], [0.323, 8.074, 15.365], [6.158, 0.442, 14.49], [5.044, 6.591, 20.919], [4.888, 4.519, 16.901], [5.229, 0.239, 24.562], [10.483, 7.968, 22.801], [3.482, 7.969, 22.8], [4.277, 3.784, 19.765], [8.732, 6.856, 23.085], [3.368, 5.377, 20.508], [7.023, 6.538, 18.578], [5.232, 6.857, 23.086], [3.484, 4.192, 24.193], [1.788, 1.432, 20.96], [1.733, 5.488, 24.561], [10.571, 1.7, 18.92], [6.644, 5.457, 16.878], [9.315, 4.199, 19.609], [2.895, 2.019, 13.902], [1.922, 8.05, 18.836], [1.6, 4.268, 20.162], [8.733, 3.049, 24.617], [9.019, 9.632, 19.853], [10.48, 5.44, 22.605], [1.498, 9.52, 20.134], [8.733, 1.606, 23.092], [5.231, 0.828, 21.034], [1.732, 3.046, 24.62], [3.475, 0.19, 22.606], [7.013, 3.758, 17.895], [3.482, 5.441, 22.606], [10.478, 0.19, 22.607], [3.426, 0.088, 20.501], [5.232, 8.297, 24.614], [6.98, 0.191, 22.606], [8.561, 2.679, 18.739], [6.674, 8.888, 19.667], [1.729, 0.238, 24.565], [6.984, 5.44, 22.603], [6.985, 2.719, 22.803], [3.481, 9.444, 24.191], [6.01, 4.531, 13.831], [8.882, 6.817, 20.903], [9.414, 4.037, 14.516], [8.948, 8.172, 17.136], [8.54, 1.475, 14.723], [10.094, 8.96, 16.49], [5.356, 7.412, 16.938], [3.569, 1.324, 18.999], [4.488, 8.377, 14.8], [5.893, 0.694, 15.947], [3.11, 8.528, 16.918], [0.542, 1.288, 14.378], [6.579, 5.576, 14.811], [2.532, 10.096, 14.274], [5.295, 9.841, 16.652], [4.515, 4.364, 13.985], [7.235, 1.009, 16.607], [9.55, 10.159, 15.775], [6.043, 5.262, 12.393], [4.859, 1.747, 16.34], [2.918, 3.814, 15.47], [9.747, 4.328, 16.081], [4.492, 8.523, 16.353], [1.864, 0.955, 13.77], [8.77, 5.376, 16.541], [6.766, 1.655, 19.114]]}, "notes_on_the_results": {"known_limit": "Where our DFT code holds a lanthanide's 4f shell in the core, it uses pslibrary's PAW files with an added f projector. That projector was set by agreement with VASP, so a repeat in VASP isn't wholly independent. "}, "run_times": ["melt and quench of 2 cells with the learned potential PET-MAD, 64 runs (170 atoms): 2,153 to 7,219 s each on 4 vCPUs (AMD EPYC, Intel Xeon).", "r²SCAN relaxation in our DFT code, 128 runs (170 atoms): 154 to 1,458 s each on 16 vCPUs (AMD EPYC, Intel Xeon).", "HSE06 single point in our DFT code, 4 runs (170 atoms): 589 to 889 s each on 16 vCPUs (AMD EPYC, Intel Xeon)."]}